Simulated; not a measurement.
{"formula": "Ra2YMoO6", "space_group": "Immm", "property": "relaxed structure and formation energy", "method": {"name": "r²SCAN+U (U = 2.7 eV on Mo)", "program": "dft", "known_error": "On oxides and halides with a U in our tests, it missed measured formation enthalpies by 0.03 eV per atom and volumes by 1% on average."}, "notes": ["A learned potential took the relaxation's first steps, and DFT finished it. No distortion of lower symmetry was looked for, except any that an order of spins or orbitals brings, so the crystal may be unstable against one.", "The values with spin–orbit coupling rest on a further run, with no atom moved and the spins started along c. All the others leave it out.", "The hull is built from a list of measured and predicted phases of these elements, in the same method. Most of those were relaxed by a learned potential and then loosely by DFT, which in a few left the potential's cell as it was.", "The energies of the metals with a U, and of O₂, F₂ and Cl₂, each have a shift that is fitted to measured formation enthalpies.", "A label such as O1 counts that element's sites, in the structure's order.", "The formation energy is relative to bcc Ra, hcp Y (ferromagnetic in r²SCAN, unlike the real metal; the moments lower that metal by about 40 meV per Y atom), Mo's fitted energy and O₂'s fitted energy.", "Nearly all the compounds of Ra from which the hull is built are copies of like elements' compounds, so a missing competing phase is likelier than usual.", "Radium has no stable isotope, so this crystal is radioactive.", "Its gap is called direct or indirect in the zone of the magnetic cell, which is twice as large as the crystal's primitive cell and folds its bands.", "The gap in r²SCAN+U may be too narrow, but a U on Mo or W can also open a gap in a crystal that is really a metal.", "r²SCAN+U can choose the wrong magnetic order, or give one to a crystal that really has none.", "A U can give moments to a compound with one d electron that really has none, as it does the metal SrVO₃, and VO₂, whose ions really pair.", "With a U, an order of the d orbitals can distort a crystal far more than it really does."], "caution": "Some of these results are doubtful; see the notes after them.", "values": {"formation_energy_eV_per_atom": -3.022, "energy_above_hull_meV_per_atom": 0, "band_gap_eV": 0.78, "gap_is_direct": true, "least_direct_gap_eV": 0.78, "density_g_per_cm3": 7.94, "volume_Å3_per_atom": 15.33, "magnetic_order": "antiferromagnetic", "kind_of_order_is_decided_in_this_method": true, "net_moment_μB_per_formula_unit": 0.0, "formation_energy_with_spin_orbit_eV_per_atom": -3.021, "band_gap_with_spin_orbit_eV": 0.78, "dimensions_of_bonding": 3, "is_polar": false, "nearest_neighbours_Å": {"Mo–O": 1.97, "Y–O": 2.25, "Ra–O": 2.98}, "neighbours": {"Ra": "12 O at 2.98 to 3.02 Å [RaO₁₂ cuboctahedron]", "Y": "6 O (2 at 2.25 and 4 at 2.26 Å) [YO₆ octahedron]", "Mo": "6 O (4 at 1.97 and 2 at 2.02 Å) [MoO₆ octahedron]", "O1": "1 Mo at 2.02 Å, 1 Y at 2.25 Å and 4 Ra (2 at 2.98 and 2 at 3.01 Å)", "O2": "1 Mo at 1.97 Å, 1 Y at 2.26 Å and 4 Ra (2 at 3.00 and 2 at 3.02 Å)"}, "shortest_distances_of_other_pairs_Å": {"Ra–Mo": 3.66, "Ra–Y": 3.67}, "lowest_mixture_of_other_formulas": [{"formula": "Ra3Y2MoO9", "space_group": "P-3m1", "share_of_atoms": 0.75, "formation_energy_eV_per_atom": -3.146, "structure_is_by_analogy": true}, {"formula": "RaMoO3", "space_group": "I4/mmm", "share_of_atoms": 0.25, "formation_energy_eV_per_atom": -2.531, "structure_is_by_analogy": true}], "energy_above_that_mixture_meV_per_atom": -30}, "structure": {"cell": {"a": 5.958, "b": 6.021, "c": 8.546}, "sites": [["Ra", "4i", 0, 0, 0.2508], ["Y", "2b", 0, 0.5, 0.5], ["Mo", "2d", 0.5, 0, 0.5], ["O", "4j", 0.5, 0, 0.2631], ["O", "8n", 0.2306, 0.2648, 0]], "relaxed_in": "r²SCAN+U (U = 2.7 eV on Mo)", "before_relaxation": {"source": "a guess, made by putting other elements into another crystal's structure, with its cell estimated from like compounds, by learned potentials and a fit to DFT's volumes", "space_group": "Fm-3m", "cell": {"a": 8.526}, "sites": [["Ra", "8c", 0.25, 0.25, 0.25], ["Y", "4a", 0, 0, 0], ["Mo", "4b", 0.5, 0.5, 0.5], ["O", "24e", 0.2654, 0, 0]]}}, "notes_on_the_results": {"notes": ["The crystal's relaxation began in space group Fm-3m with 10 atoms in the primitive cell, and didn't keep that symmetry.", "Through its 12 O, Ra shares faces with 6 Ra, 4 Y and 4 Mo, and corners with 12 Ra. Through its 6 O, Y shares faces with 8 Ra, and corners with 6 Mo. Through its 6 O, Mo shares faces with 8 Ra, and corners with 6 Y.", "Another structure of this formula, one built by analogy with a form of Ba₂GdMoO₆, in space group Fm-3m, is level with the crystal, and has nearly the same volume.", "Occupations of the d shells' natural orbitals, out of 1 for each spin, with U = 2.7 eV on Mo: Mo, majority 0.97, 0.40, 0.39, 0.34, 0.32 and minority 0.38 × 2, 0.30, 0.29, 0.24.", "The electrons with a U may settle in several states, and this is the lowest that a search found in this cell. The orbitals with a U have less symmetry than the starting structure, and the atoms were free to follow."]}, "run_times": {"relaxation_and_ground_state": ["The learned potential PET-MAD, first guess at the structure, which DFT may not use (10 atoms): 11 s on 4 vCPUs (AMD EPYC).", "r²SCAN+U single point, 17 runs: from 14 s (10 atoms, 5×5×5 k-mesh, light settings) to 1.9 min (20 atoms, 18 k-points, spin-polarised, light settings) on 4 vCPUs (Intel Xeon), summing to 12 min.", "r²SCAN+U single point, 4 runs (64 k-points, spin-polarised, light settings): from 22 s (20 atoms) to 2.9 min (40 atoms) on 16 vCPUs (Intel Xeon), summing to 4.2 min.", "r²SCAN+U search for the lowest filling of the orbitals, 3 runs (spin-polarised, light settings): from 67 s (20 atoms, 15 k-points) to 2.1 min (10 atoms, 16 k-points) on 4 vCPUs (Intel Xeon), summing to 4.8 min.", "r²SCAN+U relaxation (10 atoms, 5×5×5 k-mesh, spin-polarised, 6 steps): 1.9 min on 4 vCPUs (Intel Xeon).", "r²SCAN+U relaxation, 5 runs (spin-polarised): from 27 s (10 atoms, 400 k-points, 2 steps) to 24 min (20 atoms, 200 k-points, 29 steps) on 16 vCPUs (Intel Xeon), summing to 30 min.", "r²SCAN+U single point with band energies, 4 runs (20 atoms, spin-polarised): from 27 s (48 k-points, bands at 11 k-points) to 87 s (200 k-points, bands at 10 k-points) on 16 vCPUs, summing to 4.2 min.", "r²SCAN+U+SOC single point with band energies (20 atoms, 48 k-points, bands at 11 k-points): 3.8 min on 16 vCPUs (Intel Xeon).", "Together these used 13 vCPU-hours."]}}